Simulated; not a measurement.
{"step": "Ti(CH3CH(CH3)O)2* → Ti(CH3CH(CH3)O)(CH3C(CH3)O)* + H*", "face": "γ-TiAl(110)", "about": "Part of a network of reactions for the thermal atomic layer deposition of TiAl on itself. The slab was cut from the crystal at rev-vdW-DF2's lattice (a = 2.808, c = 4.064 Å), and is 8.4 Å thick, with its lowest 57% of atoms held and Al outermost. Its indices are those of the usual four-atom cell, whose a is √2 times that one. In rev-vdW-DF2 it had the lowest surface energy, by only 1 to 3%, of 8 endings of 5 low-index faces that aren't polar, each in its smallest cell, at chemical potentials midway between those of the film's equilibria with its two neighbouring solids. In rev-vdW-DF2's tests of this slab with Cl, CO and an adatom, a finer k-mesh than the energies' moved an energy of adsorption by up to 0.02 eV (1.3%), a wider cell (where the site was the same) by 0.02 eV (1.4%), and more held layers by 0.09 eV (6.0%), where the percentages are of those energies' mean size. The film is taken to be this form of the crystal, though it may grow in another, or be amorphous. The clean slab has no moment in rev-vdW-DF2, but r²SCAN+rVV10 has a magnetic state that is 5 meV an atom lower, which isn't used.", "method": "Plane-wave PAW DFT in our DFT code. rev-vdW-DF2 made the structures and vibrations, from starts that learned potentials proposed, and r²SCAN+rVV10, optB88-vdW and RPBE are single points on those structures. optB88-vdW is close kin to rev-vdW-DF2, so their agreement shows little, and RPBE has no dispersion, so it binds large fragments too weakly. A star marks what is adsorbed. Each fragment is alone in its cell on a clean face, where a film that grows is crowded and rough. Energies are electronic, with no zero-point energy unless they say so. The slab is Al48Ti36, with its lowest 48 atoms held, in a cell of 1.37 nm² by 27.5 Å, with a dipole correction. Its k-mesh is 2×2 shifted for structures and 3×3 for energies, which are extrapolated from a Gaussian smearing of 0.2 eV. Each energy had a search for lower electronic states. rev-vdW-DF2's also tested for a magnet, and the other methods have spin only where it found one. Wavenumbers are with the slab held still, so by the reduced mass the stretch of a bond to one of its atoms is too low, by up to about half where that atom is much the lighter. Reactants and products are each at their lowest found, and apart, from runs that aren't among those timed here. Atoms count as bonded within 1.22 times the sum of their covalent radii plus 0.1 Å, and hollows of different stacking aren't told apart.", "search": "The learned potential PET-MAD began 18 scans and 40 guesses with the bonds half made, and refined the lowest, which it also tried at 24 other places. Another learned potential climbed from 32 copies of the lowest tops. DFT tried 4 of the lowest paths, and a lower one may exist. Moves between sites and conformers are taken to be faster than the step. One calculator jumped between all these structures, which is the likely cause of any warning on its trajectory's energy.", "known_errors": ["Against 15 barriers of small molecules on Ru, Rh, Ir and NiAl, derived from measurements (three are those of functionals that match molecular beams, one of them RPBE), the mean absolute error was 0.41 eV (46% of the mean size) in rev-vdW-DF2, 0.50 (55%) in r²SCAN+rVV10, 0.35 (39%) in optB88-vdW and 0.16 (18%) in RPBE. On average rev-vdW-DF2 put the 7 from the gas 0.56 eV (77%) too low, the 5 splittings on the surface 0.29 eV (31%) too low and the 3 recombinations 0.28 eV (22%) too high. In rev-vdW-DF2, 29 differences between them of over 0.2 eV (0.87 on average) were 58% off, and 86% had the right sign. So rev-vdW-DF2 missed our pass mark (0.2 eV and 25%, with differences under 50% off and 85% right in sign). RPBE met it. Trends between faces are barely tested. No measured case had a halogen, a precursor or a large ligand, or was on Mo or a silicide.", "In all 26 whole reactions that were checked against tabulated enthalpies (of metal halides, carbonyls and RuO₄), all four methods put the way from the gaseous precursor to the film too far uphill, by a mean 1.6 to 1.9 eV a molecule (47% to 57% of the mean size). Their spread doesn't show this error, and how it's shared among the steps is unknown.", "A random 162 steps were searched again on PET-MAD alone, about three times as hard and from another seed. In rev-vdW-DF2 its top was over 0.1 eV lower (about 14% of a typical barrier) in 24, and that much higher in 11. Only 10 of the lower ones were converged saddles that lead to the products, and those were at most 0.5 eV lower.", "As a test of the program alone, VASP made r²SCAN+rVV10 single points on the same structures for 1099 steps of smaller fragments without spin. Its barriers differed from our DFT code's by a mean 0.004 eV (0.6% of their mean size), and by at most 0.03."], "outcome": "The top is a saddle that was converged on DFT's forces, with a negative curvature along its mode. DFT relaxations from its two sides gave the structures before and after it. Those could stop at 0.05 eV/Å, so either may be a shelf and no true minimum.", "top_above_the_reactants_eV": {"rev-vdW-DF2": 0.89, "r²SCAN+rVV10": 0.91, "optB88-vdW": 0.94, "RPBE": 1.06, "range": "0.17 eV, 18% of their mean size (0.05 eV without RPBE)"}, "reaction_energy_eV": {"rev-vdW-DF2": 0.24, "r²SCAN+rVV10": 0.23, "optB88-vdW": 0.3, "RPBE": 0.56, "range": "0.33 eV, 99% of their mean size (0.07 eV without RPBE)", "signs": "agree"}, "rates": {"about": "By transition-state theory, at kT/h over the highest in free energy of the top and the two sides, with no tunnelling, diffusion or count of equivalent paths. Where two fragments meet, a constant is per site, and is to be multiplied by both coverages. The adsorbate's atoms vibrate harmonically on a rigid slab, with imaginary modes and those under 50 cm⁻¹ raised to that, which understates the entropy of what is loosely bound.", "°C": [200, 300, 400], "forward": {"rev-vdW-DF2_zero_point_change_to_the_top_eV": -0.16, "rev-vdW-DF2_prefactor_over_the_top_at_300_°C_per_s": "1.4e+12", "log10_rate_constant_per_s": {"rev-vdW-DF2": [4.3, 5.7, 6.7], "r²SCAN+rVV10": [4.1, 5.6, 6.6], "optB88-vdW": [3.8, 5.3, 6.3], "RPBE": [2.4, 4.2, 5.4], "range": [1.9, 1.5, 1.3], "range_without_RPBE": [0.5, 0.4, 0.4]}}, "backward": {"rev-vdW-DF2_zero_point_change_to_the_top_eV": -0.01, "rev-vdW-DF2_prefactor_over_the_top_at_300_°C_per_s": "1.3e+13", "log10_rate_constant_per_s": {"rev-vdW-DF2": [6.2, 7.4, 8.3], "r²SCAN+rVV10": [5.9, 7.2, 8.1], "optB88-vdW": [6.3, 7.5, 8.4], "RPBE": [7.8, 8.8, 9.4], "range": [1.9, 1.6, 1.3], "range_without_RPBE": [0.4, 0.3, 0.3]}}}, "in_rev-vdW-DF2": {"apart": {"Ti(CH3CH(CH3)O)2*": "Ti to 4 Al and 1 Ti; O to 1 Al (×2)", "Ti(CH3CH(CH3)O)(CH3C(CH3)O)*": "Ti to 4 Al and 1 Ti; O to 1 Al (×2); C to 1 Al", "H*": "H to 1 Al and 2 Ti"}, "along_the_path": {"before": {"eV_against_the_top_on_the_structures_mesh": -0.83, "parting_C17–H18_Å": 1.11, "bonded": "Ti to 4 Al and 1 Ti; O to 1 Al (×2)"}, "top": {"eV_against_the_top_on_the_structures_mesh": 0.0, "parting_C17–H18_Å": 1.6, "bonded": "Ti to 4 Al and 1 Ti; O to 1 Al (×2)"}, "after": {"eV_against_the_top_on_the_structures_mesh": -0.32, "parting_C17–H18_Å": 2.38, "bonded": "Ti to 4 Al and 1 Ti; O to 1 Al (×2); H to 1 Al"}}, "at_the_top": {"bonds_to_the_slab_Å": {"Ti1–Ti(s)": [2.69], "Ti1–Al(s)": [2.69, 2.8, 2.82, 2.97], "O12–Al(s)": [1.91], "O23–Al(s)": [1.9]}, "own_bonds_Å": {"C2–C6": 1.52, "C6–C8": 1.52, "Ti1–O12": 1.99, "C6–O12": 1.45, "Ti1–C17": 2.22, "C13–C17": 1.51, "Ti1–H18": 1.8, "C17–C19": 1.51, "Ti1–O23": 2.03, "C17–O23": 1.42}, "bader_charge_e": -0.96, "bader_charges_e": {"Ti1": 1.17, "C2": 0.02, "C6": 0.47, "C8": 0.03, "O12": -1.33, "C13": 0.03, "C17": 0.32, "C19": 0.01, "O23": -1.29}, "work_function_eV": {"clean": 4.29, "with_it": 3.5}, "d_band_centre_of_the_bonded_atoms_when_clean_eV": 1.13, "largest_move_of_a_slab_atom_Å": 0.16, "wavenumbers_cm-1": "871i 37 56 70 78 103 121 146 151 165 189 199 220 228 238 262 285 318 338 361 397 423 447 487 514 524 770 819 901 911 917 920 930 951 981 1063 1090 1127 1152 1167 1192 1318 1331 1346 1350 1361 1364 1402 1423 1427 1429 1430 1440 1444 1450 1593 2844 2881 2914 2920 2940 2944 2977 3006 3009 3012 3015 3017 3021", "structure_Å": "Ti1 0.00 0.00 1.35; C2 0.67 2.76 3.58; H3 0.97 3.49 4.34; H4 0.01 2.02 4.06; H5 0.10 3.29 2.80; C6 1.89 2.09 2.98; H7 2.52 2.87 2.50; C8 2.75 1.34 3.99; H9 3.60 0.86 3.48; H10 2.17 0.57 4.50; H11 3.15 2.04 4.74; O12 1.50 1.18 1.92; C13 -2.92 -0.20 3.32; H14 -2.98 0.64 4.02; H15 -3.54 0.03 2.44; H16 -3.34 -1.10 3.81; C17 -1.48 -0.46 2.92; H18 -1.45 0.84 1.99; C19 -0.56 -0.80 4.08; H20 0.48 -0.96 3.75; H21 -0.89 -1.75 4.55; H22 -0.57 -0.01 4.84; O23 -1.33 -1.43 1.90; Ti(s) 0.11 -0.10 -1.34; Al(s) -2.01 -1.52 0.13; Al(s) 2.17 -1.53 0.00; Al(s) -1.95 1.35 0.08; Al(s) 2.20 1.29 0.14"}}, "doubts": ["Some of these results are doubtful; see the notes after them."], "notes_on_the_results": {"doubts": ["Ti(CH3CH(CH3)O)2* has a moment, but r²SCAN+rVV10 would make the whole slab a magnet. So that method ran without spin, and its energy includes rev-vdW-DF2's change with spin, of -0.01 eV.", "Ti(CH3CH(CH3)O)2* has a moment in RPBE that differs from rev-vdW-DF2's by over 2 μB, so that energy may include the slab's own magnetism.", "Ti(CH3CH(CH3)O)(CH3C(CH3)O)* has a moment, but r²SCAN+rVV10 would make the whole slab a magnet. So that method ran without spin, and its energy includes rev-vdW-DF2's change with spin, of -0.00 eV.", "Ti(CH3CH(CH3)O)(CH3C(CH3)O)* has a moment in RPBE that differs from rev-vdW-DF2's by over 2 μB, so that energy may include the slab's own magnetism."]}, "run_times": ["a search for a fragment's poses with the learned potential PET-MAD (107 atoms): 825 s on 16 vCPUs (AMD EPYC).", "a search for a step's saddles with the learned potential PET-MAD (107 atoms): 2,764 s on 16 vCPUs (Intel Xeon).", "rev-vdW-DF2 search for a saddle and its ends in our DFT code, with the learned potential PET-MAD choosing the steps, 2 runs (107 atoms): 694 to 2,500 s each on 16 vCPUs (AMD EPYC).", "rev-vdW-DF2 relaxation of a slab in our DFT code (84 atoms): 24 s on 16 vCPUs (AMD EPYC).", "rev-vdW-DF2 single point on a slab in our DFT code, with a search for lower electronic states, 3 runs (84 to 107 atoms): 22 to 517 s each on 16 vCPUs (AMD EPYC, Intel Xeon).", "r²SCAN+rVV10 single point on a slab in our DFT code, with a search for lower electronic states, 2 runs (84 to 107 atoms): 122 to 136 s each on 16 vCPUs (AMD EPYC).", "optB88-vdW single point on a slab in our DFT code, with a search for lower electronic states, 2 runs (84 to 107 atoms): 37 to 54 s each on 16 vCPUs (AMD EPYC).", "RPBE single point on a slab in our DFT code, with a search for lower electronic states, 2 runs (84 to 107 atoms): 27 to 68 s each on 16 vCPUs (AMD EPYC, Intel Xeon).", "searches for saddles and their ends with a learned potential, and not DFT (107 atoms): 17 s on one shared H100.", "rev-vdW-DF2 force constants of an adsorbate by finite differences in our DFT code, 4 runs (107 atoms): 668 to 1,557 s each on 16 vCPUs (AMD EPYC, Intel Xeon)."]}